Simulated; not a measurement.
{"formula": "YAgAu2Al2", "space_group": "P-3m1", "property": "optical response and colour of a metal", "method": {"name": "r²SCAN", "program": "dft", "known_error": "In our tests on 21 metals, its reflectance near 633 nm missed the measured one by 4 percentage points in the median, but by 19 to 28 in copper, TiN and AuAl₂, and in an earlier test by 38 in VN."}, "notes": ["The spectrum is that of independent particles, without local fields or spin–orbit coupling. The free electrons' damping isn't calculated, but taken as 0.1 eV. The transitions between bands are smeared by 0.1 eV, and their lifetimes, which would smooth peaks and dips, are left out.", "A reflectance is a flat surface's at normal incidence, and the colour is that of its mirror reflection in daylight. They and ε are means over polarisations. The film is free-standing and has that mean ε, and the sunlight is AM1.5G. The sphere is far smaller than the wavelength, and a value for a range is a mean over photon energy.", "r²SCAN puts the filled d bands of Au too high, so any transitions from them begin too low, in a true metal by some tenths of an eV.", "The lowest plasmon is taken as the first energy at which ε₁ rises through zero with an ε₂ under 2, or under 5 if that zero is sharp. The strongest peak of energy loss can lie far higher. Over 8 eV ε₁ often grazes zero, so the plasmon can be many eV wide, and another zero could have counted. Its energy hasn't been tested against measurement."], "structure": {"cell": {"a": 4.398, "c": 6.813}, "sites": [["Y", "1a", 0, 0, 0], ["Ag", "1b", 0, 0, 0.5], ["Au", "2d", "1/3", "2/3", 0.266], ["Al", "2d", "1/3", "2/3", 0.6764]], "relaxed_in": "r²SCAN", "starting_structure": "a calculated one from the Alexandria database"}, "values": {"unscreened_plasma_energy_of_free_electrons_eV": 5.77, "least_unscreened_plasma_energy_over_polarisations_eV": 4.72, "polarisation_of_plasmon_and_onset": "across c", "lowest_plasmon_eV": 12.66, "interband_onset_eV": null, "reflectance_percent": {"450 nm": 48, "550 nm": 54, "633 nm": 68, "650 nm": 69}, "permittivity_at_633_nm": {"ε1": -9.3, "ε2": 12}, "interband_ε2": {"0.5 eV": 58, "0.75 eV": 50, "1 eV": 27, "1.25 eV": 18, "1.5 eV": 19, "2 eV": 11, "3 eV": 8.6, "5 eV": 8.4}, "plasmonic_quality_−ε1/ε2_at_633_nm": 0.77, "colour_CIELAB": {"L*": 80, "a*": 8, "b*": 9, "C*": 12}, "sunlight_absorbed_by_an_opaque_piece_percent": 33, "daylight_through_a_10_nm_film_percent": 37, "width_of_hyperbolic_range_eV": 0.0, "absorption_of_a_small_sphere_in_water_um2_per_um3": {"400 to 700 nm": 24, "700 to 1350 nm": 4.3}, "mean_interband_ε2_from_800_to_2500_nm": 33}, "ground_state": {"method": "r²SCAN", "program": "dft", "energy_above_hull_meV_per_atom": 45, "magnetic_order": "none"}, "notes_on_the_results": {"notes": ["The free electrons' plasma energy is 5.77 eV (6.2 across c and 4.7 along c). The plasmon is given for light polarised across c, where the crystal conducts best. That polarisation's ε₁ first rises through zero at 2.84 eV, but with an ε₂ of 9.0 that is too damped to count as a plasmon. The lowest zero that is sharp, or has little loss, is the plasmon at 12.66 eV.", "For light polarised across c, the ε₂ of the transitions between bands is already over 1 at 0.3 eV, the lowest energy that is looked at, so no onset is given. A clear window, in which it stays under 1 just above the plasmon, is looked for only where the plasmon lies under 5 eV.", "At 633 nm, depending on the polarisation, it reflects 70% across c and 63% along c, a contrast of 7 points.", "Between 0.5 and 5 eV, a small sphere of it in water absorbs with its most prominent peak at 2.26 eV, where its cross-section for each volume is 29 μm² per μm³ and ε is −3.4 + 6.7i for the polarisation that absorbs most. By 5 eV that cross-section has risen further, to 64. The sphere's plasmon needs ε₁ near −3.5 and a small ε₂.", "From 4.01 eV to 4.95 eV, ε₁ is negative for one polarisation and positive for another, and that is the widest of several such stretches. But to count as hyperbolic it has to be larger in size than ε₂ in both, and no such range is 0.05 eV wide. Within that stretch it comes nearest at 4.32 eV, where ε is −2.6 + 7.8i across c and 1.9 + 5.7i along c."]}, "run_times": {"this_property": ["r²SCAN single point with independent-particle optics (6 atoms, 700 k-points, 78 bands, k·p interpolation between the k-points): 72 s on 4 vCPUs (AMD EPYC)."]}}